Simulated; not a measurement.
{"formula": "La(SH)S", "space_group": "P2_1/m", "property": "band gap under pressure", "method": {"name": "r²SCAN, from cells of slightly less and more volume with the shape and atoms relaxed, at 0 K", "program": "dft", "known_error": "In our tests of r²SCAN on nine mostly stiff crystals without moments, the gap's dE/d ln V was on average 1.0 eV from the measured one and its dE/dP 7 meV per GPa, though a soft crystal's error per GPa can be many times that."}, "notes": ["The remaining notes are on the crystal's structure and ground state.", "The gap in r²SCAN is typically 20 to 30% too narrow, by our tests."], "caution": "Some of these results are doubtful; see the notes after them.", "structure": {"cell": {"a": 5.568, "b": 4.491, "c": 7.571, "beta": 108.72}, "sites": [["La", "2e", 0.1724, 0.25, 0.3165], ["H", "2e", 0.5123, 0.25, 0.9269], ["S", "2e", 0.7261, 0.25, 0.4329], ["S", "2e", 0.7584, 0.25, 0.9395]], "relaxed_in": "r²SCAN", "starting_structure": "a calculated one, made by putting other elements into a structure from the Materials Project or the Crystallography Open Database and relaxing it with the learned potential PET-OMat"}, "values": {"gap_slope_with_pressure_meV_per_GPa": -70.8, "gap_slope_with_log_volume_eV": 3.16, "least_direct_gap_slope_with_log_volume_eV": 3.32, "hydrostatic_bulk_modulus_GPa": 44.7}, "ground_state": {"method": "r²SCAN", "program": "dft", "energy_above_hull_meV_per_atom": 6, "band_gap_eV": 2.8, "magnetic_order": "none"}, "notes_on_the_results": {"notes": ["With 2% less and more volume (steps of 0.02 in ln V), and the shape and atoms relaxed, the pressure changes by +0.93 and −0.86 GPa, which is a bulk modulus of 44.7 GPa. Each 1% of volume changes a by 0.21%, b by 0.44% and c by 0.33%, and the angles too.", "The r²SCAN gap changes by −62 meV when squeezed and by +64 meV when stretched, so dE/d ln V is 3.16 eV and dE/dP is −70.8 meV per GPa.", "The least direct gap changes by −66 meV when squeezed and by +67 meV when stretched, so its dE/d ln V is 3.32 eV and its dE/dP is −74.4 meV per GPa.", "In this method a strain lowers the structure's energy, so it is mechanically unstable, and these results are for it with its symmetry kept."]}, "run_times": {"this_property": ["r²SCAN relaxation in a fixed cell, 7 runs (8 atoms, 210 k-points): from 9 s (1 step) to 30 s (4 steps) on 16 vCPUs, summing to 1.9 min.", "r²SCAN single point with band energies, 3 runs (8 atoms, 60 k-points): from 7 s (bands at 75 k-points) to 7 s (bands at 55 k-points) on 4 vCPUs (Intel Xeon), summing to 21 s.", "Together these used 32 vCPU-minutes."]}}